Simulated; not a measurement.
{"formula": "LiIn2PuBr6", "space_group": "R-3", "property": "effective masses", "method": {"name": "r²SCAN+rVV10 without spin–orbit coupling or phonons, as the bare bands' conductivity masses, averaged over each edge's carriers at 300 K", "program": "The DFT code and BoltzTraP2 26.3.1"}, "notes": ["A carrier's mass is the harmonic mean over directions.", "The distance to the next band is the least at one k-point, among the states within 0.1 eV of the edge.", "The masses are averaged over magnetic domains.", "A density-of-states mass is that of one band with both spins which would hold as many carriers.", "The moments are held in their order, which a real crystal may have lost at 300 K. Another order, even of nearly the same energy, can halve or double a heavy mass.", "Values are capped at 50 mₑ. A heavier mass is only rough, and the interpolation's noise can make it far too light.", "In reality an actinide's 5f bands are much changed by spin–orbit coupling and by correlation, which are left out, so the figures for any edge that is made of them are only a rough guide.", "Coordinates of k are in the reciprocal axes of the conventional cell.", "The remaining notes are on the crystal's structure and ground state.", "A partly filled 5f shell has several states in r²SCAN, and a calculation can end in one that is up to 0.1 eV per atom above the lowest, with another gap and another ranking of the magnetic orders.", "r²SCAN puts the filled 5f levels of plutonium too high and the empty ones too low, so the real gap may be much wider than r²SCAN's, as it was by 1.5 to 2 eV in our tests of three dioxides.", "With spin–orbit coupling a gap in r²SCAN+rVV10 is usually too narrow, so it needn't be nearer the real one than the gap without.", "r²SCAN+rVV10 can choose the wrong magnetic order, or give one to a crystal that really has none."], "caution": "Some of these results are doubtful; see the notes after them.", "values": {"electron_mass_mₑ": 18, "electron_masses_by_direction_mₑ": {"in the ab plane": 16, "along c": 22}, "electron_density_of_states_mass_mₑ": 8.1, "effective_density_of_conduction_states_at_300_K_per_cm3": 5.8e+20, "conduction_bottom_at": "zone-boundary point k = (0.5, 0, 0.5)", "distance_to_the_next_conduction_band_of_its_spin_eV": 0.0, "distance_to_the_conduction_bottom_of_the_other_spin_eV": 1.51, "hole_mass_mₑ": "over 50", "hole_masses_by_direction_mₑ": {"in the ab plane": "over 50", "along c": "over 50"}, "hole_density_of_states_mass_mₑ": 19, "effective_density_of_valence_states_at_300_K_per_cm3": 2.1e+21, "valence_top_at": "Γ", "distance_to_the_next_valence_band_of_its_spin_eV": 0.16, "distance_to_the_valence_top_of_the_other_spin_eV": 0.74}, "structure": {"cell": {"a": 7.777, "c": 18.19}, "sites": [["Li", "3a", 0, 0, 0], ["In", "6c", 0, 0, 0.2227], ["Pu", "3b", 0, 0, 0.5], ["Br", "18f", 0.0147, 0.4275, 0.7502]], "relaxed_in": "r²SCAN+rVV10", "starting_structure": "a calculated one from the Alexandria database"}, "ground_state": {"method": "r²SCAN+rVV10", "program": "dft", "energy_above_hull_meV_per_atom": 36, "magnetic_order": "ferromagnetic", "kind_of_order_is_decided_in_this_method": false}, "notes_on_the_results": {"notes": ["The valence band comes within 0.02 eV of its top at the zone-boundary point k = (0.5, 0, 0.5) too.", "Holes, whose edge lies at Γ: 480 mₑ in the ab plane and 560 along c, with a harmonic mean of 510. Their band comes within 0.02 eV of that edge at the zone-boundary point k = (0.5, 0, 0.5), where the gap counts as direct. Their density-of-states mass, that of one band with both spins which would hold as many carriers as all their valleys do, is 19.1 mₑ. At the edge's own wavevector, the next band of its spin lies 0.19 eV lower. Among the states within 0.1 eV of the edge, that vertical distance falls to about 0.16 eV. The other spin's edge lies about 0.74 eV lower.", "HSE06 puts the valence top at zone-boundary point k = (0, 0, 1.5), so the holes' masses may differ from these.", "The gap of these bands, 1.04 eV, is well under HSE06's, 2.90, so their edges may be other states than the real ones, or have other shapes.", "The remaining notes are on the crystal's structure and ground state.", "The crystal's relaxation moved far from the starting structure.", "The crystal's relaxation began in space group R3 with 10 atoms in the primitive cell, and ended within 0.03 Å of the higher symmetry of space group R-3.", "The ground state's moments on plutonium are the spins alone, without the orbital moments that spin–orbit coupling brings. The real moments on plutonium, and their order, may be quite different, or they may vanish.", "The magnetic order is undecided, since the lowest states are too close to rank with confidence.", "A distortion to a lower symmetry strains the crystal by up to 1.1% and shifts atoms by up to 0.09 Å, which is averaged out in the structure that is given.", "The magnetic order is in doubt, since the runs that ranked the orders may have filled the orbitals differently."], "on_the_method": {"known_error": "We have no test on magnets or on bands as narrow as its electrons' and holes', whose masses depend strongly on the functional, and whose real carriers often hop as small polarons."}}, "run_times": {"this_property": ["r²SCAN+rVV10 single point with band energies, 4 runs (10 atoms, 5×5×5 k-mesh, spin-polarised): from 3.0 min (bands at 106 k-points) to 6.8 min (bands at 320 k-points) on 16 vCPUs, summing to 20 min.", "BoltzTraP2, band interpolation and Boltzmann transport (10 atoms, 5 bands, 227 irreducible k-points): 4 s on 4 vCPUs (AMD EPYC).", "Together these used 5.2 vCPU-hours."]}}